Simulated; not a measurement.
{"property": "core-level binding energies and their shifts (XPS)", "surface": "amorphous HfO₂ with 6.7 F per nm²", "species": "SiCl4 (silicon tetrachloride), after a reaction on the surface. It is split into Cl3Si (bonded to the surface's O) and Cl (bonded to the surface's Hf). Within the adsorbate 1 Si–Cl bond opened. Within the slab 1 Hf–O bond opened.", "structure_from": "r²SCAN+rVV10 in our DFT code relaxed it, after a search with a learned potential. That search was for the whole adsorbate and met this product on the way, so other products may lie lower, and the barrier to it wasn't calculated. In that functional it lies at -1.38 eV from the clean slab and the free adsorbate.", "series": ["Core levels of the products of the adsorption of the methylchlorosilanes on amorphous HfO₂ with 6.7 F per nm², changing the number of Cl", "Core levels of the products of the adsorption of the compounds SiX4 on amorphous HfO₂ with 6.7 F per nm², changing the ligands", "Core levels of the products of the adsorption of the compounds MCl4 on amorphous HfO₂ with 6.7 F per nm², changing the central atom M", "Core levels of the products of the adsorption of SiCl4 on amorphous HfO₂, changing how the surface is ended"], "slab": "The slab was cut from a glass that the learned potential PET-MAD-S 1.6 quenched from the melt, and that r²SCAN+rVV10 relaxed to zero stress. Its lower part is held, and carries three split water molecules. That potential placed the water, and annealed the slab, and r²SCAN+rVV10 then chose among several forms. The top's F atoms took the places of the hydroxyls from four split water molecules. Here its cell has 55 O, 28 Hf, 8 F, 6 H, Si and 4 Cl in all, on 1.19 nm², which makes 0.84 of the added species per nm². This is one patch of 1.2 nm² of one glass, whose sites differ from each other and from other patches'. The clean face is metastable, as a rearranged form of a slab of 97 atoms lies about 0.3 eV lower in r²SCAN+rVV10.", "definition": "A binding energy is the energy that takes one electron out of that atom's core shell, with the other electrons relaxed and the nuclei held, as in the main line of an X-ray photoelectron spectrum (XPS). It counts from the clean face's vacuum level, with the substrate's own lines held where they are on the clean face, as spectra are aligned in practice. A measured spectrum counts from the sample's Fermi level, and so lies several eV lower, so it's the distances between the lines here, the substrate's included, that compare with one. A shift is this line less the other, so that a positive one is a higher binding energy. Its initial-state part is the change in the depth of the shell's Kohn–Sham level without a hole, and its final-state part is the rest, which is negative where the hole is better screened. Satellites, multiplets and vibrations are left out.", "method": "Plane-wave PAW DFT in VASP 6.6.1, in r²SCAN, HSE06 and PBEsol, all on that one structure, with a cutoff of 450 eV, real-space projectors, Gaussian smearing of 0.05 eV, the Γ point, and the Coulomb kernel cut off across the vacuum. The PAW files are O, Hf_sv_GW, F, H, Si_GW and Cl_GW. Each energy is the difference of two self-consistent total energies, with and without the hole (ΔSCF). The hole is spherical and has no spin, and the rest of the core is frozen. The runs have no spin. The electron leaves the slab. Our own classical correction turns the thin slab, with a hole in every cell, into a thick solid with one hole. It treats the hole as a charge in a layered dielectric (after Komsa and Pasquarello, Phys. Rev. Lett. 110, 095505, 2013), whose permittivity is the slab's own answer to a field in r²SCAN. With a hole the bands' fillings are held, with few or no empty bands, so VASP's warnings of too few bands and of their order are expected. The energy is minimised until a step gains under 3 meV, or for at most 16 steps (twice, if those still gain over 30), in PBEsol from the ground state's orbitals, and then in each other functional from the last one's. That aims at the state which grows out of the ground state, though where the hole pulls an empty level down, electrons can drift into it. Charges are Bader's, from critic2, and count the hole's own. They're only a rough guide to a shift, since a hole makes its atom's basin swell, and the border between two atoms of one element moves easily. So a species' gain of Bader electrons overstates what the hole draws from the slab, most of all where its atom is bonded to the surface. A bond here is a distance within about 0.4 Å of the sum of two covalent radii.", "scale": "The calculation gives only differences, so each functional is made to match one measured line of each element, which no shift depends on: Si 2p3/2 at 107.1 eV in SiH4 gas (our estimate from the 107.3 eV that Ozaki et al., 2016 give for Si 2p, which we take for the doublet's centre); Cl 2p3/2 at 207.39 eV in HCl gas (as given by Beach, 1985); Hf 4f7/2 at 14.2 eV from the Fermi level in hafnium (as given by the X-Ray Data Booklet), with HSE06 made to match r²SCAN on HfCl4 gas instead; O 1s at 539.9 eV in H2O gas (as given by Ozaki et al., 2016). ", "known_errors": "Our lab check was on OH, water and small molecules on oxides, half of them on TiO₂. r²SCAN missed 14 measured shifts between two lines of one element in one sample by 0.30 eV on average, or 11% of their mean size (HSE06 by 0.31 eV and PBEsol by 0.29 eV), and by 1.1 at most, and had the right sign in 14 of the 14 of 0.2 eV or more. It missed 4 distances between lines of unlike elements by 0.34 eV on average, or 0.16% (HSE06 by 0.26 eV and PBEsol by 0.53 eV), and by 0.5 at most. That met our own marks. It had no case like this one, with such a species on this sort of substrate, so these values' errors may be larger. A transition metal's own line in a compound is less sure: r²SCAN missed 6 measured shifts of Ti, Cr, Fe and Co between gases by 0.45 eV on average, or 18% (HSE06 by 0.30 eV). The scale of Hf is set in a metallic crystal, and carries over to other materials less well. On such scales r²SCAN's binding energies of gases were off from measurements by -0.1 to +0.1 eV for Sn, -1.2 to -0.3 eV for Ti, -1.1 to -0.3 eV for Cr, +0.3 to +0.4 eV for Fe and +0.2 to +0.9 eV for Co (at most 0.3%), and no other element was tested. A distance between such a line and another element's has that error too, and shifts between like compounds should be surer. On the molecules by which we chose the PAW files, r²SCAN's shifts differed on average from those of all-electron PySCF, whose whole core relaxes, by 0.18 eV for Si (7%; 6 molecules; 0.11 eV in the final-state part alone), 0.09 eV for Cl (3%; 7 molecules; 0.03 eV in the final-state part alone), 0.04 eV for Hf (2%; 3 molecules; 0.25 eV in the final-state part alone) and 0.03 eV for O (2%; 8 molecules; 0.05 eV in the final-state part alone). In tests on a few insulators and semiconductors, a line moved by 0.03 eV on average and 0.16 at most with the holes twice as far apart, at the same coverage (21 holes, in PBEsol); by 0.03 eV on average and 0.10 at most with a thicker slab (9 holes, in PBEsol); by 0.01 eV on average and 0.08 at most with a finer k-mesh (15 holes, in PBEsol); by 0.03 eV on average and 0.13 at most with a cutoff of 600 eV and exact projectors (9 holes, in r²SCAN). Between our thin slabs of one compound, the distance of the substrate's own lines from each other varies by up to about 0.4 eV (0.7 in SrTiO₃). No shift of a surface species from a free molecule was checked against measurements, and such a one also has the error of the face's vacuum level. The lines are for this coverage, and include the field of the species in the other cells. In three PBEsol tests outside metals, a quarter of the coverage moved a line by 0.14 to 0.37 eV, or 14 to 27% of the species' change to the vacuum level. A line also depends on its structure: bonds 0.02 Å shorter moved one molecule's Hf 4f by 0.22 eV.", "substrate": {"about": "Its own lines are of a hole on one atom near the clean slab's middle, which is only 7 Å under its outermost atoms, moved by their initial-state shifts to the mean of that element's atoms there.", "binding_energy_eV": {"Hf 4f7/2": {"r²SCAN": 21.88, "HSE06": 21.89, "PBEsol": 21.55}, "O 1s": {"r²SCAN": 535.63, "HSE06": 535.63, "PBEsol": 535.78}}, "standard_deviation_of_those_atoms'_levels_in_r²SCAN_eV": {"Hf": 0.26, "O": 0.31}, "electronic_permittivity_in_the_slab's_middle_in_r²SCAN": 4.3, "change_of_the_vacuum_level_from_the_clean_face's_in_r²SCAN_eV": 0.34}, "lines": [{"line": "Si 2p3/2", "atom": "Si1", "which_is": "Si in Cl3Si, bonded to 3 Cl, and to O of the surface", "atoms_like_it_with_itself": 1, "bond_lengths_ang": {"Cl": [2.01, 2.03, 2.03], "surface O": [1.64]}, "height_over_the_clean_face's_outermost_heavy_atom_ang": -0.7, "binding_energy_eV": {"r²SCAN": 109.02, "HSE06": 109.1, "PBEsol": 108.78}, "shifts": [{"from": "free SiCl4's Si bonded to 4 Cl", "eV": {"r²SCAN": -1.18, "HSE06": -1.18, "PBEsol": -1.21}, "initial-state_part_in_r²SCAN_eV": -0.19, "final-state_part_in_r²SCAN_eV": -0.99}], "in_r²SCAN": {"bader_charge_without_and_with_the_hole_e": [2.99, 2.64], "species'_gain_of_bader_electrons_with_the_hole": 0.28, "correction_for_the_hole's_images_already_included_eV": 2.8}}, {"line": "Cl 2p3/2", "atom": "Cl2", "which_is": "Cl, bonded to 2 Hf of the surface", "atoms_like_it_with_itself": 1, "bond_lengths_ang": {"surface Hf": [2.65, 2.72]}, "height_over_the_clean_face's_outermost_heavy_atom_ang": -0.9, "binding_energy_eV": {"r²SCAN": 203.9, "HSE06": 203.92, "PBEsol": 203.93}, "shifts": [{"from": "free SiCl4's Cl bonded to Si", "eV": {"r²SCAN": -2.82, "HSE06": -2.8, "PBEsol": -2.76}, "initial-state_part_in_r²SCAN_eV": -1.4, "final-state_part_in_r²SCAN_eV": -1.42}], "in_r²SCAN": {"bader_charge_without_and_with_the_hole_e": [-0.68, 0.06], "species'_gain_of_bader_electrons_with_the_hole": 0.24, "correction_for_the_hole's_images_already_included_eV": 2.69}}, {"line": "Cl 2p3/2", "atom": "Cl3", "which_is": "Cl in Cl3Si, bonded to Si", "atoms_like_it_with_itself": 3, "bond_lengths_ang": {"Si": [2.03]}, "height_over_the_clean_face's_outermost_heavy_atom_ang": 0.0, "binding_energy_eV": {"r²SCAN": 205.64, "HSE06": 205.65, "PBEsol": 205.6}, "shifts": [{"from": "free SiCl4's Cl bonded to Si", "eV": {"r²SCAN": -1.07, "HSE06": -1.07, "PBEsol": -1.09}, "initial-state_part_in_r²SCAN_eV": 0.01, "final-state_part_in_r²SCAN_eV": -1.08}], "in_r²SCAN": {"bader_charge_without_and_with_the_hole_e": [-0.72, 0.04], "species'_gain_of_bader_electrons_with_the_hole": 0.13, "range_of_the_like_atoms'_initial-state_shifts_from_this_one_eV": [-0.1, 0.11], "correction_for_the_hole's_images_already_included_eV": 2.86}}, {"line": "Hf 4f7/2", "atom": "Hf4", "which_is": "surface Hf bonded to 5 F and O, and to Cl of the species", "atoms_like_it_with_itself": 1, "bond_lengths_ang": {"F": [1.89, 2.05, 2.12, 2.16, 2.22], "O": [2.02], "species Cl": [2.72]}, "height_over_the_clean_face's_outermost_heavy_atom_ang": -1.7, "binding_energy_eV": {"r²SCAN": 23.05, "HSE06": 23.09, "PBEsol": 22.62}, "shifts": [{"from": "the substrate's own line", "eV": {"r²SCAN": 1.16, "HSE06": 1.21, "PBEsol": 1.07}, "initial-state_part_in_r²SCAN_eV": 0.63, "final-state_part_in_r²SCAN_eV": 0.53}], "in_r²SCAN": {"bader_charge_without_and_with_the_hole_e": [2.73, 2.91], "correction_for_the_hole's_images_already_included_eV": 2.61}}, {"line": "O 1s", "atom": "O5", "which_is": "surface O bonded to 2 Hf, and to Si of the species", "atoms_like_it_with_itself": 1, "bond_lengths_ang": {"Hf": [2.23, 2.36], "species Si": [1.64]}, "height_over_the_clean_face's_outermost_heavy_atom_ang": -2.3, "binding_energy_eV": {"r²SCAN": 537.62, "HSE06": 537.62, "PBEsol": 537.62}, "shifts": [{"from": "the substrate's own line", "eV": {"r²SCAN": 1.99, "HSE06": 1.99, "PBEsol": 1.84}, "initial-state_part_in_r²SCAN_eV": 1.48, "final-state_part_in_r²SCAN_eV": 0.51}], "in_r²SCAN": {"bader_charge_without_and_with_the_hole_e": [-1.52, -0.9], "correction_for_the_hole's_images_already_included_eV": 2.61}}, {"line": "Hf 4f7/2", "atom": "Hf6", "which_is": "surface Hf bonded to 4 O and 2 F, and to Cl of the species", "atoms_like_it_with_itself": 1, "bond_lengths_ang": {"O": [2.01, 2.06, 2.15, 2.22], "F": [2.09, 2.13], "species Cl": [2.65]}, "height_over_the_clean_face's_outermost_heavy_atom_ang": -3.3, "binding_energy_eV": {"r²SCAN": 22.49, "HSE06": 22.5, "PBEsol": 22.1}, "shifts": [{"from": "the substrate's own line", "eV": {"r²SCAN": 0.61, "HSE06": 0.61, "PBEsol": 0.55}, "initial-state_part_in_r²SCAN_eV": 0.5, "final-state_part_in_r²SCAN_eV": 0.11}], "in_r²SCAN": {"bader_charge_without_and_with_the_hole_e": [2.67, 2.81], "correction_for_the_hole's_images_already_included_eV": 2.44}}, {"line": "Hf 4f7/2", "atom": "Hf7", "which_is": "surface Hf bonded to 5 O and F", "atoms_like_it_with_itself": 1, "bond_lengths_ang": {"O": [2.03, 2.1, 2.11, 2.11, 2.15], "F": [2.16]}, "height_over_the_clean_face's_outermost_heavy_atom_ang": -4.0, "binding_energy_eV": {"r²SCAN": 22.53, "HSE06": 22.57, "PBEsol": 22.16}, "shifts": [{"from": "the substrate's own line", "eV": {"r²SCAN": 0.65, "HSE06": 0.69, "PBEsol": 0.6}, "initial-state_part_in_r²SCAN_eV": 0.61, "final-state_part_in_r²SCAN_eV": 0.04}], "in_r²SCAN": {"bader_charge_without_and_with_the_hole_e": [2.66, 2.79], "correction_for_the_hole's_images_already_included_eV": 2.37}}], "agreement_of_the_functionals": {"shifts_whose_sign_they_agree_on": 7, "shifts_whose_sign_they_disagree_on": 0, "their_mean_span": "0.08 eV, or 6% of the shifts' mean size"}, "clean_face's_top_atoms'_binding_energies_in_r²SCAN_eV": ["Hf bonded to 5 O and F, 3.2 Å deep: 22.53", "O bonded to 3 Hf, 2.7 Å deep: 535.73", "Hf bonded to 6 O and F, 3.5 Å deep: 22.35", "Hf bonded to 5 F and O, 1.8 Å deep: 23.44", "Hf bonded to 3 O and 4 F, 2.7 Å deep: 22.87", "Hf bonded to 4 O and 2 F, 3.4 Å deep: 22.77"], "structure": {"about": "In Å, with z along the outward normal. The atoms with lines are numbered, and the rest of the species and the slab's nearest atoms follow.", "cell_ang": [[11.045, 0.0, 0.0], [-0.301, 10.819, 0.0], [0.0, 0.0, 23.0]], "atoms": ["Si1 0.00 0.00 0.00", "Cl2 -4.89 -1.09 -0.18", "Cl3 0.18 -1.87 0.75", "Hf4 -6.77 -2.90 -0.96", "O5 0.32 -0.05 -1.61", "Hf6 -4.07 -1.87 -2.57", "Hf7 -9.11 1.80 -3.26", "Cl 1.20 1.25 1.00", "Cl -1.93 0.60 0.25", "F -7.35 -3.05 0.83", "O -4.54 -1.60 -4.50", "O -8.19 -3.29 -2.34", "O -7.25 2.61 -3.38", "F -4.87 -3.48 -1.50", "O -2.04 -1.63 -2.28", "O -8.67 1.80 -5.31", "O -11.02 1.41 -4.07", "O -10.21 3.57 -2.89", "F -6.18 -1.61 -2.54", "O -3.12 -3.71 -3.17", "O -8.62 -0.27 -3.59", "F -6.47 -5.03 -0.77", "F -8.36 2.40 -1.32", "O -3.61 0.26 -2.99", "F -8.23 -1.24 -0.89", "Hf -9.48 -1.71 -2.45", "Hf -1.46 0.15 -3.13", "O -11.06 -1.53 -3.88", "O -1.95 2.09 -2.54", "O -5.68 -4.02 -4.28", "O 0.40 -3.44 -2.04", "Hf -1.17 -3.28 -3.29", "Hf -7.09 4.06 -1.90"]}, "run_times": ["the ground state of a slab in VASP, in PBEsol and then r²SCAN and then HSE06, with its answer to a field (102 atoms): 1,403 s on 16 vCPUs (AMD EPYC).", "a core hole of a slab in VASP, in PBEsol and then r²SCAN and then HSE06, 7 runs (102 atoms): 955 to 1,935 s each on 16 vCPUs (AMD EPYC, Intel Xeon)."]}